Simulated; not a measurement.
{"property": "core-level binding energies and their shifts (XPS)", "surface": "Mo(110), with half a layer of O in threefold hollows (2×1)", "species": "Ru(dmbd)(CO)3 (tricarbonyl(2,3-dimethylbutadiene)ruthenium), adsorbed whole. 1 of its C is bonded to 3 Mo of the surface; 1 of its C is bonded to 2 Mo of the surface; its Ru is bonded to 1 Mo of the surface; 1 of its O is bonded to 2 Mo of the surface; 1 of its O is bonded to 1 Mo of the surface. Within the slab 4 Mo–O bonds opened and 4 Mo–O bonds formed.", "structure_from": "r²SCAN+rVV10 in our DFT code relaxed it, after a search with a learned potential. It's the lowest structure found in which the adsorbate stays whole, and its reactions, which may lead lower, weren't searched for. In that functional it lies at -2.36 eV from the clean slab and the free adsorbate.", "series": ["Core levels after adsorption of compounds of Ru on Mo(110), with half a layer of O in threefold hollows (2×1), changing the ligands", "Core levels after adsorption of Ru(dmbd)(CO)3 on metals with adsorbed O, changing the metal, with its usual cover of O", "Core levels after adsorption of Ru(dmbd)(CO)3 on the metals, nitrides and oxides that meet in selective deposition, changing the surface"], "slab": "The slab was cut from the bulk crystal, with 4 atomic layers. The lowest 2 are held at the bulk's places. Here its cell has 64 Mo, 11 O, Ru, 9 C and 10 H in all, on 1.12 nm², which makes 0.89 of the added species per nm². The pattern of O is borrowed from W(110).", "definition": "A binding energy is the energy that takes one electron out of that atom's core shell, with the other electrons relaxed and the nuclei held, as in the main line of an X-ray photoelectron spectrum (XPS). It counts from the Fermi level. For a shift from a gas, the clean face's work function is added. A shift is this line less the other, so that a positive one is a higher binding energy. Its initial-state part is the change in the depth of the shell's Kohn–Sham level without a hole, and its final-state part is the rest, which is negative where the hole is better screened. Satellites, multiplets and vibrations are left out.", "method": "Plane-wave PAW DFT in VASP 6.6.1, in r²SCAN, RPBE and PBEsol, all on that one structure, with a cutoff of 450 eV, real-space projectors, Gaussian smearing of 0.15 eV, a Γ-centred 3×3 mesh, and the Coulomb kernel cut off across the vacuum. The PAW files are Mo_sv, O, Ru, C and H. Each energy is the difference of two self-consistent total energies, with and without the hole (ΔSCF). The hole is spherical and has no spin, and the rest of the core is frozen. The runs have no spin. The electron goes to the Fermi level. Our own classical correction, for a charge and its mirror image with the calculated dipole, takes out the repulsion of the hole's periodic images. Charges are Bader's, from critic2, and count the hole's own. They're only a rough guide to a shift, since a hole makes its atom's basin swell, and the border between two atoms of one element moves easily. So a species' gain of Bader electrons overstates what the hole draws from the slab, most of all where its atom is bonded to the surface. A bond here is a distance within about 0.4 Å of the sum of two covalent radii.", "scale": "The calculation gives only differences, so each functional is made to match one measured line of each element, which no shift depends on: Ru 3d5/2 at 280 eV from the Fermi level in ruthenium (as given by the X-Ray Data Booklet); O 1s at 539.9 eV in H2O gas (as given by Ozaki et al., 2016); C 1s at 290.84 eV in CH4 gas (as given by Wang and Chong, 2025); Mo 3d5/2 at 227.9 eV from the Fermi level in molybdenum (as given by the X-Ray Data Booklet).", "known_errors": "Our lab check was on faces of metals, clean and with atoms or small molecules. r²SCAN missed 19 measured shifts of the substrate's own top atoms by 0.07 eV on average, or 20% of their mean size (RPBE by 0.06 eV and PBEsol by 0.06 eV), and by 0.1 at most, and had the right sign in 15 of the 15 of 0.2 eV or more. It missed 34 binding energies by 0.20 eV on average, or 0.05% (RPBE by 0.26 eV and PBEsol by 0.27 eV), and by 0.7 at most. In a change of those from one species or surface to another it missed by 0.29 eV, or 23% of the changes' mean size. That met our own marks. It had no case like this one, with such a species on this sort of substrate, so these values' errors may be larger. A transition metal's own line in a compound is less sure: r²SCAN missed 6 measured shifts of Ti, Cr, Fe and Co between gases by 0.45 eV on average, or 18% (HSE06 by 0.30 eV). The scale of Ru is set in a metallic crystal, and carries over to other materials less well. On such scales r²SCAN's binding energies of gases were off from measurements by -0.1 to +0.1 eV for Sn, -1.2 to -0.3 eV for Ti, -1.1 to -0.3 eV for Cr, +0.3 to +0.4 eV for Fe and +0.2 to +0.9 eV for Co (at most 0.3%), and no other element was tested. A distance between such a line and another element's has that error too, and shifts between like compounds should be surer. On the molecules by which we chose the PAW files, r²SCAN's shifts differed on average from those of all-electron PySCF, whose whole core relaxes, by 0.34 eV for Ru (5%; 3 molecules; 0.07 eV in the final-state part alone), 0.03 eV for O (2%; 8 molecules; 0.05 eV in the final-state part alone), 0.05 eV for C (1%; 10 molecules; 0.03 eV in the final-state part alone) and 0.17 eV for Mo (3%; 4 molecules; 0.04 eV in the final-state part alone). In tests on Al, Cu or Ru, a line moved by 0.02 eV on average and 0.07 at most with the holes twice as far apart, at the same coverage (6 holes, in PBEsol); by 0.01 eV on average and 0.02 at most with a finer k-mesh (6 holes, in PBEsol); by 0.04 eV on average and 0.14 at most with a cutoff of 600 eV and exact projectors (6 holes, in r²SCAN). At the top of a tall species the holes' distance moved one by 0.11 eV. No thicker slab of a metal was tested. No shift of a surface species from a free molecule was checked against measurements, and such a one also has the error of the face's vacuum level. The lines are for this coverage, and include the field of the species in the other cells. In three PBEsol tests outside metals, a quarter of the coverage moved a line by 0.14 to 0.37 eV, or 14 to 27% of the species' change to the vacuum level. A line also depends on its structure: bonds 0.02 Å shorter moved one molecule's Hf 4f by 0.22 eV.", "not_calculated": "The lines of 2 further sorts of atom in or beside the species.", "substrate": {"about": "Its own lines are of a hole in a supercell of 64 atoms of the bulk crystal, at the slab's calculated lattice. The scales' crystals have lattices of their own, so even a pure metal's line can differ a little from the one that sets its scale.", "binding_energy_eV": {"Mo 3d5/2": {"r²SCAN": 227.9, "RPBE": 227.9, "PBEsol": 227.9}}, "clean_face's_work_function_eV": {"r²SCAN": 5.09, "RPBE": 4.9, "PBEsol": 5.16}, "work_function_with_the_species_in_r²SCAN_eV": 4.36}, "lines": [{"line": "Ru 3d5/2", "atom": "Ru1", "which_is": "Ru in Ru(dmbd)(CO)3, bonded to 7 C, and to Mo of the surface", "atoms_like_it_with_itself": 1, "bond_lengths_ang": {"C": "1.88 to 2.28", "surface Mo": [2.87]}, "height_over_the_clean_face's_outermost_heavy_atom_ang": 1.5, "binding_energy_eV": {"r²SCAN": 280.61, "RPBE": 280.59, "PBEsol": 280.52}, "shifts": [{"from": "free Ru(dmbd)(CO)3's Ru bonded to 7 C", "eV": {"r²SCAN": -1.7, "RPBE": -1.72, "PBEsol": -1.55}, "initial-state_part_in_r²SCAN_eV": 0.72, "final-state_part_in_r²SCAN_eV": -2.42}], "in_r²SCAN": {"bader_charge_without_and_with_the_hole_e": [0.6, 0.23], "species'_gain_of_bader_electrons_with_the_hole": 0.92, "correction_for_the_hole's_images_already_included_eV": -0.01}}, {"line": "O 1s", "atom": "O2", "which_is": "O in Ru(dmbd)(CO)3, bonded to C, and to 2 Mo of the surface", "atoms_like_it_with_itself": 1, "bond_lengths_ang": {"C": [1.34], "surface Mo": [2.15, 2.2]}, "height_over_the_clean_face's_outermost_heavy_atom_ang": 0.6, "binding_energy_eV": {"r²SCAN": 531.36, "RPBE": 531.39, "PBEsol": 531.58}, "shifts": [{"from": "free Ru(dmbd)(CO)3's O bonded to C", "eV": {"r²SCAN": -2.71, "RPBE": -2.69, "PBEsol": -2.45}, "initial-state_part_in_r²SCAN_eV": 0.32, "final-state_part_in_r²SCAN_eV": -3.03}], "in_r²SCAN": {"bader_charge_without_and_with_the_hole_e": [-1.14, -0.76], "species'_gain_of_bader_electrons_with_the_hole": 0.83, "correction_for_the_hole's_images_already_included_eV": 0.0}}, {"line": "C 1s", "atom": "C3", "which_is": "C in Ru(dmbd)(CO)3, bonded to O and Ru, and to 3 Mo of the surface", "atoms_like_it_with_itself": 1, "bond_lengths_ang": {"O": [1.34], "Ru": [2.06], "surface Mo": [2.07, 2.33, 2.33]}, "height_over_the_clean_face's_outermost_heavy_atom_ang": 0.3, "binding_energy_eV": {"r²SCAN": 284.41, "RPBE": 284.48, "PBEsol": 284.7}, "shifts": [{"from": "free Ru(dmbd)(CO)3's C bonded to O and Ru", "eV": {"r²SCAN": -3.5, "RPBE": -3.31, "PBEsol": -3.14}, "initial-state_part_in_r²SCAN_eV": 0.02, "final-state_part_in_r²SCAN_eV": -3.52}], "in_r²SCAN": {"bader_charge_without_and_with_the_hole_e": [-0.06, -0.62], "species'_gain_of_bader_electrons_with_the_hole": 1.06, "correction_for_the_hole's_images_already_included_eV": 0.0}}, {"line": "O 1s", "atom": "O4", "which_is": "O in Ru(dmbd)(CO)3, bonded to C, and to Mo of the surface", "atoms_like_it_with_itself": 1, "bond_lengths_ang": {"C": [1.24], "surface Mo": [2.29]}, "height_over_the_clean_face's_outermost_heavy_atom_ang": 1.1, "binding_energy_eV": {"r²SCAN": 530.81, "RPBE": 530.81, "PBEsol": 530.96}, "shifts": [{"from": "free Ru(dmbd)(CO)3's O bonded to C", "eV": {"r²SCAN": -3.28, "RPBE": -3.28, "PBEsol": -3.08}, "initial-state_part_in_r²SCAN_eV": -0.19, "final-state_part_in_r²SCAN_eV": -3.09}], "in_r²SCAN": {"bader_charge_without_and_with_the_hole_e": [-1.16, -0.78], "species'_gain_of_bader_electrons_with_the_hole": 0.87, "correction_for_the_hole's_images_already_included_eV": 0.0}}, {"line": "C 1s", "atom": "C5", "which_is": "C in Ru(dmbd)(CO)3, bonded to O and Ru, and to 2 Mo of the surface", "atoms_like_it_with_itself": 1, "bond_lengths_ang": {"O": [1.24], "Ru": [2.09], "surface Mo": [2.09, 2.29]}, "height_over_the_clean_face's_outermost_heavy_atom_ang": 0.7, "binding_energy_eV": {"r²SCAN": 284.83, "RPBE": 284.83, "PBEsol": 285.05}, "shifts": [{"from": "free Ru(dmbd)(CO)3's C bonded to O and Ru", "eV": {"r²SCAN": -3.08, "RPBE": -2.96, "PBEsol": -2.79}, "initial-state_part_in_r²SCAN_eV": 0.2, "final-state_part_in_r²SCAN_eV": -3.28}], "in_r²SCAN": {"bader_charge_without_and_with_the_hole_e": [0.36, -0.32], "species'_gain_of_bader_electrons_with_the_hole": 1.05, "correction_for_the_hole's_images_already_included_eV": 0.0}}, {"line": "O 1s", "atom": "O6", "which_is": "O in Ru(dmbd)(CO)3, bonded to C", "atoms_like_it_with_itself": 1, "bond_lengths_ang": {"C": [1.14]}, "height_over_the_clean_face's_outermost_heavy_atom_ang": 2.7, "binding_energy_eV": {"r²SCAN": 532.7, "RPBE": 532.65, "PBEsol": 532.72}, "shifts": [{"from": "free Ru(dmbd)(CO)3's O bonded to C", "eV": {"r²SCAN": -1.35, "RPBE": -1.42, "PBEsol": -1.28}, "initial-state_part_in_r²SCAN_eV": 0.56, "final-state_part_in_r²SCAN_eV": -1.91}], "in_r²SCAN": {"bader_charge_without_and_with_the_hole_e": [-1.14, -0.71], "species'_gain_of_bader_electrons_with_the_hole": 0.8, "correction_for_the_hole's_images_already_included_eV": -0.03}}, {"line": "C 1s", "atom": "C7", "which_is": "C in Ru(dmbd)(CO)3, bonded to O and Ru", "atoms_like_it_with_itself": 1, "bond_lengths_ang": {"O": [1.14], "Ru": [1.88]}, "height_over_the_clean_face's_outermost_heavy_atom_ang": 2.1, "binding_energy_eV": {"r²SCAN": 286.4, "RPBE": 286.23, "PBEsol": 286.43}, "shifts": [{"from": "free Ru(dmbd)(CO)3's C bonded to O and Ru", "eV": {"r²SCAN": -1.52, "RPBE": -1.58, "PBEsol": -1.43}, "initial-state_part_in_r²SCAN_eV": 0.74, "final-state_part_in_r²SCAN_eV": -2.26}], "in_r²SCAN": {"bader_charge_without_and_with_the_hole_e": [1.06, 0.42], "species'_gain_of_bader_electrons_with_the_hole": 0.89, "correction_for_the_hole's_images_already_included_eV": -0.01}}, {"line": "C 1s", "atom": "C8", "which_is": "C in Ru(dmbd)(CO)3, bonded to 3 C and Ru", "atoms_like_it_with_itself": 2, "bond_lengths_ang": {"C": [1.43, 1.43, 1.49], "Ru": [2.28]}, "height_over_the_clean_face's_outermost_heavy_atom_ang": 3.0, "binding_energy_eV": {"r²SCAN": 284.54, "RPBE": 284.56, "PBEsol": 284.68}, "shifts": [{"from": "free Ru(dmbd)(CO)3's C bonded to 3 C and Ru", "eV": {"r²SCAN": -1.39, "RPBE": -1.44, "PBEsol": -1.3}, "initial-state_part_in_r²SCAN_eV": 0.66, "final-state_part_in_r²SCAN_eV": -2.05}], "in_r²SCAN": {"bader_charge_without_and_with_the_hole_e": [-0.1, -1.21], "species'_gain_of_bader_electrons_with_the_hole": 0.8, "correction_for_the_hole's_images_already_included_eV": -0.04}}, {"line": "Mo 3d5/2", "atom": "Mo9", "which_is": "surface Mo bonded to O and 10 Mo, and to C and O of the species", "atoms_like_it_with_itself": 2, "bond_lengths_ang": {"O": [2.08], "Mo": "2.63 to 3.16", "species C": [2.29], "species O": [2.29]}, "height_over_the_clean_face's_outermost_heavy_atom_ang": -1.1, "binding_energy_eV": {"r²SCAN": 228.06, "RPBE": 228.04, "PBEsol": 228.04}, "shifts": [{"from": "the substrate's own line", "eV": {"r²SCAN": 0.16, "RPBE": 0.14, "PBEsol": 0.14}, "initial-state_part_in_r²SCAN_eV": 0.3, "final-state_part_in_r²SCAN_eV": -0.14}], "in_r²SCAN": {"bader_charge_without_and_with_the_hole_e": [0.58, 0.13], "range_of_the_like_atoms'_initial-state_shifts_from_this_one_eV": [0.0, 0.15], "correction_for_the_hole's_images_already_included_eV": 0.0}}, {"line": "Mo 3d5/2", "atom": "Mo10", "which_is": "surface Mo bonded to O and 10 Mo, and to C and Ru of the species", "atoms_like_it_with_itself": 1, "bond_lengths_ang": {"O": [2.09], "Mo": "2.64 to 3.28", "species C": [2.33], "species Ru": [2.87]}, "height_over_the_clean_face's_outermost_heavy_atom_ang": -1.0, "binding_energy_eV": {"r²SCAN": 228.14, "RPBE": 228.1, "PBEsol": 228.11}, "shifts": [{"from": "the substrate's own line", "eV": {"r²SCAN": 0.24, "RPBE": 0.21, "PBEsol": 0.21}, "initial-state_part_in_r²SCAN_eV": 0.39, "final-state_part_in_r²SCAN_eV": -0.15}], "in_r²SCAN": {"bader_charge_without_and_with_the_hole_e": [0.66, 0.2], "correction_for_the_hole's_images_already_included_eV": 0.0}}, {"line": "Mo 3d5/2", "atom": "Mo11", "which_is": "surface Mo bonded to O and 10 Mo, and to O of the species", "atoms_like_it_with_itself": 1, "bond_lengths_ang": {"O": [2.03], "Mo": "2.58 to 3.21", "species O": [2.2]}, "height_over_the_clean_face's_outermost_heavy_atom_ang": -1.0, "binding_energy_eV": {"r²SCAN": 228.2, "RPBE": 228.15, "PBEsol": 228.16}, "shifts": [{"from": "the substrate's own line", "eV": {"r²SCAN": 0.31, "RPBE": 0.26, "PBEsol": 0.26}, "initial-state_part_in_r²SCAN_eV": 0.43, "final-state_part_in_r²SCAN_eV": -0.12}], "in_r²SCAN": {"bader_charge_without_and_with_the_hole_e": [0.65, 0.21], "correction_for_the_hole's_images_already_included_eV": 0.0}}, {"line": "Mo 3d5/2", "atom": "Mo12", "which_is": "surface Mo bonded to O and 10 Mo, and to C of the species", "atoms_like_it_with_itself": 2, "bond_lengths_ang": {"O": [2.06], "Mo": "2.55 to 3.24", "species C": [2.07]}, "height_over_the_clean_face's_outermost_heavy_atom_ang": -1.1, "binding_energy_eV": {"r²SCAN": 227.86, "RPBE": 227.84, "PBEsol": 227.83}, "shifts": [{"from": "the substrate's own line", "eV": {"r²SCAN": -0.04, "RPBE": -0.06, "PBEsol": -0.07}, "initial-state_part_in_r²SCAN_eV": -0.03, "final-state_part_in_r²SCAN_eV": -0.01}], "in_r²SCAN": {"bader_charge_without_and_with_the_hole_e": [0.56, 0.1], "range_of_the_like_atoms'_initial-state_shifts_from_this_one_eV": [0.0, 0.13], "correction_for_the_hole's_images_already_included_eV": 0.0}}], "agreement_of_the_functionals": {"shifts_whose_sign_they_agree_on": 11, "shifts_whose_sign_they_disagree_on": 0, "other_shifts_within_0.1_eV_of_zero_in_one_or_more": 1, "their_mean_span": "0.15 eV, or 10% of the shifts' mean size"}, "clean_face's_top_atoms'_binding_energies_in_r²SCAN_eV": ["O bonded to 3 Mo, 0.0 Å deep: 530.12", "Mo bonded to 2 O and 10 Mo, 1.1 Å deep: 228.29", "Mo bonded to O and 10 Mo, 1.2 Å deep: 228.05", "Mo bonded to 14 Mo, 3.4 Å deep: 228.01"], "structure": {"about": "In Å, with z along the outward normal. The atoms with lines are numbered, and the rest of the species and the slab's nearest atoms follow.", "cell_ang": [[10.891, 0.0, 0.0], [-3.63, 10.268, 0.0], [0.0, 0.0, 22.0]], "atoms": ["Ru1 0.00 0.00 0.00", "O2 0.92 -2.84 -0.93", "C3 0.52 -1.58 -1.21", "O4 -1.66 2.49 -0.48", "C5 -0.73 1.76 -0.85", "O6 -2.76 -0.46 1.11", "C7 -1.76 -0.31 0.59", "C8 1.64 -0.57 1.48", "Mo9 -2.11 1.96 -2.67", "Mo10 -1.16 -0.67 -2.54", "Mo11 2.31 -3.23 -2.58", "Mo12 1.47 -0.46 -2.66", "C 0.46 -1.34 1.69", "C 2.96 -1.24 1.23", "C 1.49 0.85 1.51", "C 2.63 1.79 1.29", "C 0.17 1.33 1.77", "H 0.51 -2.40 1.48", "H -0.22 -1.08 2.50", "H 2.82 -2.24 0.83", "H 3.60 -0.68 0.56", "H 3.47 -1.34 2.20", "H 3.15 1.92 2.24", "H 2.27 2.76 0.96", "H 3.35 1.42 0.57", "H 0.01 2.40 1.63", "H -0.44 0.89 2.55", "O 3.79 -2.32 -1.53", "O 3.03 0.30 -1.54", "O -3.62 1.06 -1.55", "Mo 0.51 1.89 -2.54", "O -2.76 -1.53 -1.52", "Mo -0.28 -3.19 -2.69", "O 2.01 2.84 -1.53", "Mo 3.22 -5.64 -2.74", "Mo -3.02 4.46 -2.72", "Mo -1.22 3.23 -4.89", "Mo 2.43 0.71 -4.93", "Mo -3.05 0.65 -4.88", "Mo 1.48 -4.46 -4.91", "Mo 0.58 -1.89 -4.89", "Mo -0.33 0.67 -4.88", "Mo 3.30 -1.88 -4.85", "Mo -2.15 -1.91 -4.88", "Mo -4.93 2.03 -2.71", "Mo 4.29 -0.71 -2.72", "Mo 5.16 -3.25 -2.71", "Mo -4.02 -0.54 -2.72", "O -1.75 -4.05 -1.54", "Mo 3.38 1.91 -2.73", "O 4.68 -4.89 -1.56"]}, "run_times": ["the ground state of a slab in VASP, in PBEsol and then RPBE and then r²SCAN (95 atoms): 3,140 s on 16 vCPUs (AMD EPYC).", "a core hole of a slab in VASP, in PBEsol and then RPBE and then r²SCAN, 12 runs (95 atoms): 1,461 to 4,501 s each on 16 vCPUs (AMD EPYC, Intel Xeon)."]}